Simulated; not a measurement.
{"formula": "ZrV2Ru3", "space_group": "P4/mmm", "property": "optical response and colour of a metal", "method": {"name": "r²SCAN", "program": "dft", "known_error": "In our tests on 21 metals, its reflectance near 633 nm missed the measured one by 4 percentage points in the median, but by 19 to 28 in copper, TiN and AuAl₂, and in an earlier test by 38 in VN."}, "notes": ["The spectrum is that of independent particles, without local fields or spin–orbit coupling. The free electrons' damping isn't calculated, but taken as 0.1 eV. The transitions between bands are smeared by 0.1 eV, and their lifetimes, which would smooth peaks and dips, are left out.", "A reflectance is a flat surface's at normal incidence, and the colour is that of its mirror reflection in daylight. They and ε are means over polarisations. The film is free-standing and has that mean ε, and the sunlight is AM1.5G. The sphere is far smaller than the wavelength, and a value for a range is a mean over photon energy.", "The lowest plasmon is taken as the first energy at which ε₁ rises through zero with an ε₂ under 2, or under 5 if that zero is sharp. The strongest peak of energy loss can lie far higher. Over 8 eV ε₁ often grazes zero, so the plasmon can be many eV wide, and another zero could have counted. Its energy hasn't been tested against measurement."], "values": {"unscreened_plasma_energy_of_free_electrons_eV": 3.96, "least_unscreened_plasma_energy_over_polarisations_eV": 3.14, "polarisation_of_plasmon_and_onset": "across c", "lowest_plasmon_eV": 11.28, "interband_onset_eV": null, "reflectance_percent": {"450 nm": 66, "550 nm": 63, "633 nm": 62, "650 nm": 61}, "permittivity_at_633_nm": {"ε1": 20, "ε2": 46}, "interband_ε2": {"0.5 eV": 90, "0.75 eV": 53, "1 eV": 39, "1.25 eV": 33, "1.5 eV": 31, "2 eV": 47, "3 eV": 30, "5 eV": 13}, "colour_CIELAB": {"L*": 84, "a*": 0, "b*": -2, "C*": 2}, "sunlight_absorbed_by_an_opaque_piece_percent": 37, "daylight_through_a_10_nm_film_percent": 8, "width_of_hyperbolic_range_eV": 0.0, "absorption_of_a_small_sphere_in_water_um2_per_um3": {"400 to 700 nm": 6.5, "700 to 1350 nm": 3.3}, "mean_interband_ε2_from_800_to_2500_nm": 46}, "structure": {"cell": {"a": 2.979, "c": 9.978}, "sites": [["Zr", "1a", 0, 0, 0], ["V", "2g", 0, 0, 0.3434], ["Ru", "1d", 0.5, 0.5, 0.5], ["Ru", "2h", 0.5, 0.5, 0.2085]], "relaxed_in": "r²SCAN", "starting_structure": "a calculated one from the Alexandria database"}, "ground_state": {"method": "r²SCAN", "program": "dft", "energy_above_hull_meV_per_atom": 64, "magnetic_order": "none"}, "notes_on_the_results": {"notes": ["The free electrons' plasma energy is 3.96 eV (4.3 across c and 3.1 along c). The plasmon is given for light polarised across c, where the crystal conducts best. That polarisation's ε₁ first rises through zero at 0.87 eV, but with an ε₂ of 47 that is too damped to count as a plasmon. The lowest zero that is sharp, or has little loss, is the plasmon at 11.28 eV.", "Up to 8 eV, the mean ε₂ of the transitions between bands has a local peak of 47 at 2.1 eV. For light polarised across c, the ε₂ of the transitions between bands is already over 1 at 0.3 eV, the lowest energy that is looked at, so no onset is given. A clear window, in which it stays under 1 just above the plasmon, is looked for only where the plasmon lies under 5 eV.", "The absorption of a small sphere of it in water has no strong, clear peak between 0.5 and 5 eV, but rises to 37 μm² per μm³ by 5 eV. The sphere's plasmon needs ε₁ near −3.5 and a small ε₂.", "From 0.32 eV to 0.46 eV, ε₁ is negative for one polarisation and positive for another, and that is the widest of several such stretches. But to count as hyperbolic it has to be larger in size than ε₂ in both, and no such range is 0.05 eV wide. Within that stretch it comes nearest at 0.38 eV, where ε is −73 + 123i across c and 11 + 124i along c."]}, "run_times": {"this_property": ["r²SCAN single point with independent-particle optics (6 atoms, 600 k-points, 300-point k-mesh for the optics, 102 bands, k·p interpolation between the k-points): 36 s on 4 vCPUs (AMD EPYC)."]}}